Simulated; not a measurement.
{"material": "amorphous Y₀.₈Ti₀.₂O₁.₆ on 4H-SiC", "family": "amorphous insulators on GaN and silicon carbide", "design": {"channel": "4H-SiC", "host": "Y", "guest": "Ti", "share": 0.2, "nitrogen": 0}, "what": "band alignment of amorphous Y₀.₈Ti₀.₂O₁.₆ on 4H-SiC(0001)", "method": "The line-up is the mean of 10 stacks in r²SCAN, and the insulator's edges are the median of 6 vibrating cells in dielectric-dependent PBE0. All were quenched with the learned potential PET-MAD. The channel's edges are HSE06's, with spin–orbit coupling. The code is our DFT code, but for the channel's lattice and spin–orbit shift and the permittivity, which are VASP's. The interfaces are abrupt, with no interlayer. A stack has a gap if r²SCAN gives it over 0.3 eV at its one k-point. The others are averaged in, and the barriers are unsound if they are the majority. The optical permittivity is from r²SCAN in VASP.", "check_against_measurements": {"summary": "Barriers for holes were compared with 18 photoemission values from three groups, mostly of simple oxides on GaN. A change of insulator within one group's values was 0.63 eV off, against 1.03 eV for predicting no change, but among the metal oxides alone it was hardly better than predicting no change. Barriers for electrons failed the same check (1.6 eV off, no better than no change), and oxynitrides, the interface's own dipole and the other properties are unchecked.", "properties": {"barrier for holes": {"bar": "missed, with an error in a change of 0.63 eV, where 0.5 was allowed and predicting no change gives 1.03", "least_change_taken_as_resolved": "0.65 eV"}}, "failed": {"barrier for electrons": "an error in a change of 1.63 eV, against a bar of 0.50 and 1.60 for predicting no change"}}, "known_limit": "Against 12 measured cases on GaN and SiC, ten of this method's conduction edges were within about 0.8 eV, as often high as low. MgO's was about 3 eV too low, and that of an oxide of Al and Ti 1.5 eV too high. So a change in the barrier for electrons between insulators was no better than predicting none.", "caveats": ["By our own rule, a cell is partly crystallised if its cations' strongest Bragg peak is over half a perfect crystal's. Glassy ones have 0.15 to 0.4 of it, and some lie between.", "The hybrid's gaps of these glasses can miss those of real films by about 2 eV either way. Silica's is 9.9 eV against a measured 8.9 (Afanas'ev and Stesmans, 2000), and MgO's barriers on GaN are 2.3 eV for holes and 0.1 for electrons, against a measured 1.2 and 2.8 (Supardan and colleagues, 2019)."], "percent_of_stacks_with_a_gap": 100.0, "channel_gap_ev": 3.137, "values": {"electron_barrier_ev": 0.183, "hole_barrier_ev": 2.186, "insulator_gap_ev": 5.506, "density_g_cm3": 4.732, "optical_permittivity": 3.959}, "standard_errors_of_sampling": {"electron_barrier_ev": 0.125, "hole_barrier_ev": 0.122, "insulator_gap_ev": 0.055, "density_g_cm3": 0.027, "optical_permittivity": 0.035}, "partly_crystallised_but_counted_with_the_rest": {"stacks": "1 of 10", "cells_of_the_glass": "0 of 6"}, "definitions": "The barrier for holes is the channel's valence edge less the insulator's, and that for electrons is the insulator's conduction edge less the channel's. By our own rule, the glass's valence edge passes over one filled level for every 20 anions, which in oxides usually puts it 0.2 to 0.7 eV under the highest, and with nitrogen can put it further. Its conduction edge passes over up to as many empty levels that are spread over fewer than ten atoms.", "run_times": ["r²SCAN and HSE06 on the channel's crystal in our DFT code (8 atoms): 8 s on 16 vCPUs (Intel Xeon).", "melt, quench and vibrations of the glass with PET-MAD, 6 runs (104 atoms): 2,164 to 2,673 s each on 4 vCPUs (AMD EPYC).", "r²SCAN relaxation of the glass in our DFT code, 6 runs (104 atoms): 203 to 1,506 s each on 16 vCPUs (AMD EPYC, Intel Xeon).", "levels of the glass in our DFT code, once with HSE06 and twice with dielectric-dependent PBE0, 6 runs (104 atoms): 273 to 730 s each on 16 vCPUs (AMD EPYC, Intel Xeon).", "melt and quench of the insulator on the channel with PET-MAD, 10 runs (271 atoms): 1,185 to 1,852 s each on 16 vCPUs (AMD EPYC).", "r²SCAN relaxation of the stack in our DFT code, 10 runs (367 atoms): 269 to 738 s each on 16 vCPUs (Intel Xeon)."]}